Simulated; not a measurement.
{"formula": "RhSn", "space_group": "P6/mmm", "property": "relaxed structure and formation energy", "method": {"name": "r²SCAN", "program": "dft", "known_error": "On alloys and other crystals with few anions or none in our tests, it missed measured formation enthalpies by 0.05 eV per atom and volumes by 1.5% on average. Its competing phases and elements may have used any of our builds. Put on one zero, their energies agreed within 0.13 meV per atom in nine of ten, but about one magnetic run in fifty ended in another state."}, "notes": ["A learned potential took the relaxation's first steps, and DFT finished it. No distortion of lower symmetry was looked for, except any that an order of spins or orbitals brings, so the crystal may be unstable against one.", "The values with spin–orbit coupling rest on a further run, with no atom moved. All the others leave it out.", "The hull is built from a list of measured and predicted phases of these elements, in the same method. Most of those were relaxed by a learned potential and then loosely by DFT, which in a few left the potential's cell as it was.", "In our tests the cohesive energies of 22 transition metals missed by 0.4 eV per atom on average, and a compound carries its elements' errors in proportion.", "The states at the Fermi level are averaged over about 0.1 eV.", "A label such as Sn1 counts that element's sites, in the structure's order.", "The formation energy is relative to fcc Rh and grey Sn.", "r²SCAN puts grey tin, the reference for Sn, about 0.1 eV per atom too far below white tin, the metal (against the real difference in Mehl et al., arXiv:2010.07168). So a metal's formation energy can be about 0.1 eV too high for each Sn atom, as our fit to measured intermetallics also finds, with a wide scatter. That changes its energy above the hull only where elemental Sn is a competing phase."], "values": {"formation_energy_eV_per_atom": -0.47, "energy_above_hull_meV_per_atom": 18, "cohesive_energy_eV_per_atom": 4.82, "band_gap_eV": 0.0, "states_at_fermi_level_per_eV_per_atom": 0.27, "unenhanced_sommerfeld_coefficient_mJ_per_K2_per_mol_of_atoms": 0.64, "density_g_per_cm3": 9.49, "volume_Å3_per_atom": 19.4, "magnetic_order": "none", "formation_energy_with_spin_orbit_eV_per_atom": -0.463, "band_gap_with_spin_orbit_eV": 0.0, "states_at_fermi_level_with_spin_orbit_per_eV_per_atom": 0.28, "dimensions_of_bonding": 3, "is_polar": false, "nearest_neighbours_Å": {"Rh–Sn": 2.69}, "neighbours": {"Rh": "6 Sn (4 at 2.69 and 2 at 2.79 Å) and 4 Rh at 2.79 Å", "Sn1": "6 Rh at 2.79 Å", "Sn2": "6 Rh at 2.69 Å and 3 Sn at 3.22 Å"}, "lowest_mixture_of_other_formulas": [{"formula": "Rh5Sn7", "space_group": "I4mm", "share_of_atoms": 0.6, "formation_energy_eV_per_atom": -0.453, "structure_is_by_analogy": true}, {"formula": "Rh5Sn3", "space_group": "Pbam", "share_of_atoms": 0.4, "formation_energy_eV_per_atom": -0.398, "structure_is_by_analogy": true}], "energy_above_that_mixture_meV_per_atom": -39}, "measured": ["Measured on SnRh (P213): volume 16.90 Å³/atom (diffraction)."], "structure": {"cell": {"a": 5.583, "c": 4.311}, "sites": [["Rh", "3f", 0.5, 0, 0], ["Sn", "1a", 0, 0, 0], ["Sn", "2d", "1/3", "2/3", 0.5]], "relaxed_in": "r²SCAN", "before_relaxation": {"source": "a calculated one from the Alexandria database", "space_group": "P6/mmm", "cell": {"a": 5.632, "c": 4.354}, "sites": [["Rh", "3f", 0.5, 0, 0], ["Sn", "1a", 0, 0, 0], ["Sn", "2d", "1/3", "2/3", 0.5]]}}, "notes_on_the_results": {"notes": ["The crystal lies 18 meV per atom above another structure of this formula, one built by analogy with a form of RhGe, in space group Pnma. That structure has a formation energy of −0.488 eV per atom and 18.8 Å³ per atom, and is listed with 8 atoms in its primitive cell. On its own mesh of k-points, that structure's gap is zero in r²SCAN.", "Another structure of this formula, a measured one (COD 1538742) in space group P2_13, lies 9 meV per atom above the crystal.", "No lower state came from starting with parallel spins."]}, "run_times": {"relaxation_and_ground_state": ["The learned potential PET-MAD, first guess at the structure, which DFT may not use (6 atoms): 9 s on 4 vCPUs (AMD EPYC).", "r²SCAN single point, 5 runs (6 atoms): from 9 s (392 k-points, light settings) to 15 s (392 k-points, spin-polarised, light settings) on 4 vCPUs (Intel Xeon), summing to 63 s.", "r²SCAN relaxation (6 atoms, 441 k-points, 5 steps): 17 s on 4 vCPUs (Intel Xeon).", "r²SCAN relaxation (6 atoms, 972 k-points, 4 steps): 7 s on 16 vCPUs (Intel Xeon).", "r²SCAN single point with band energies (6 atoms, 441 k-points, bands at 166 k-points): 15 s on 4 vCPUs (Intel Xeon).", "r²SCAN single point with density of states (6 atoms, 189 k-points, 1,512-point k-mesh for the density of states): 17 s on 4 vCPUs (Intel Xeon).", "r²SCAN+SOC single point with density of states (6 atoms, 189 k-points, 1,512-point k-mesh for the density of states): 22 s on 16 vCPUs (Intel Xeon).", "Together these used 16 vCPU-minutes."]}}